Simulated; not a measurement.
{"formula": "BiSbTe3", "space_group": "P2_1/m", "property": "Seebeck coefficient against doping and temperature", "of": {"carriers": "electrons"}, "method": {"name": "Boltzmann equation at a constant relaxation time, on HSE06's bands with spin–orbit coupling, as our own script fitted them to its levels and r²SCAN's", "program": "The DFT code and BoltzTraP2 26.3.1", "known_error": "In our tests on 16 doped crystals with gaps under 1 eV in r²SCAN, it missed 66 measured coefficients by 20 μV/K in the median, and nine in ten by under 70. Our checks add no k-points between the lines that a note describes, so a value can occasionally be off by several times what they show, above all where many bands cross near an edge, as in a supercell."}, "notes": ["The undoped values hang on the gap, and the coefficient above all on the assumption that electrons and holes have the same relaxation time. At 300 K they hold only for a perfect crystal, since a real one's defects can outnumber so few carriers.", "Each mass is that of one parabolic band with as many electrons and the same conductivity or Seebeck coefficient. Those are of the electrons alone, and count the undoped crystal's own among them.", "The values without an axis are for grains of all orientations side by side. In so low a symmetry the axes are the conductivity's principal ones, which are found anew at each doping and temperature.", "While one sign of carrier conducts, the coefficient depends on how the relaxation time changes with energy, and not on its length. The second set of values has scattering in proportion to the density of states, which in doped crystals missed measurements by more, nearly always falling short, and sometimes had the wrong sign.", "The highest power factor is sought among the dopings of 10¹⁷ to 10²¹ per cm³ that give the coefficient the carriers' own sign, and leave the Fermi level within 0.5 eV of the gap.", "Doping only moves the Fermi level in the static crystal's bands, which is crude at 10²¹ per cm³. Phonon drag and polarons are left out, and whether the crystal can be so doped or so heated isn't calculated.", "The remaining notes are on the crystal's structure and ground state.", "The ground state's two gaps alone don't show whether spin–orbit coupling has inverted the bands.", "Without spin–orbit coupling, the gap in r²SCAN+rVV10 of a compound of Pb, Bi or Po can be far wider than the real one, as it is in PbTe and Bi₂Te₃.", "With spin–orbit coupling a gap in r²SCAN+rVV10 is usually too narrow, unless the bands are inverted, so it needn't be nearer the real one than the gap without."], "caution": "Some of these results are doubtful; see the notes after them.", "structure": {"cell": {"a": 7.435, "b": 4.305, "c": 11.295, "beta": 100.95}, "sites": [["Bi", "2e", 0.1388, 0.25, 0.1425], ["Sb", "2e", 0.2649, 0.25, 0.5002], ["Te", "2e", 0.5365, 0.25, 0.3373], ["Te", "2e", 0.7418, 0.25, 0.0193], ["Te", "2e", 0.9635, 0.25, 0.6655]], "relaxed_in": "r²SCAN+rVV10", "starting_structure": "a calculated one from the Alexandria database"}, "values": {"net_doping_per_cm3": [1e+18, 1e+19, 1e+20, 1e+21], "seebeck_coefficient_microvolt_per_K": {"300 K": [-477, -283, -99, -19], "600 K": [-95, -257, -165, -36], "900 K": [-41, -81, -178, -52]}, "seebeck_coefficient_with_scattering_by_density_of_states_microvolt_per_K": {"300 K": [-457, -260, -64, 9], "600 K": [-266, -277, -118, 4], "900 K": [-180, -187, -146, -9]}, "seebeck_coefficient_by_axis_microvolt_per_K": {"best conducting": {"300 K": [-473, -278, -98, -24], "600 K": [-115, -266, -169, -41], "900 K": [-58, -97, -187, -56]}, "second": {"300 K": [-474, -281, -106, -13], "600 K": [-114, -269, -173, -29], "900 K": [-86, -121, -189, -46]}, "third": {"300 K": [-490, -295, -91, -8], "600 K": [-26, -220, -139, -30], "900 K": [60, 16, -134, -54]}}, "conductivity_over_relaxation_time_1e18_per_ohm_m_s": {"300 K": [0.072, 0.72, 6.8, 30], "600 K": [0.5, 0.81, 5.8, 29], "900 K": [2.2, 2.4, 5.3, 27]}, "conductivity_over_relaxation_time_by_axis_1e18_per_ohm_m_s": {"best conducting": {"300 K": [0.1, 1.0, 9.4, 51], "600 K": [0.68, 1.1, 8.2, 48], "900 K": [3.1, 3.3, 7.6, 43]}, "second": {"300 K": [0.07, 0.69, 6.7, 32], "600 K": [0.48, 0.8, 5.9, 31], "900 K": [2.1, 2.3, 5.4, 28]}, "third": {"300 K": [0.043, 0.43, 4.2, 8.7], "600 K": [0.33, 0.5, 3.3, 9.5], "900 K": [1.5, 1.5, 2.8, 9.7]}}, "undoped_seebeck_coefficient_microvolt_per_K": {"300 K": -119, "600 K": -59, "900 K": -37}, "undoped_seebeck_coefficient_with_scattering_by_density_of_states_microvolt_per_K": {"300 K": -373, "600 K": -255, "900 K": -179}, "undoped_seebeck_coefficient_by_axis_microvolt_per_K": {"best conducting": {"300 K": -201, "600 K": -80, "900 K": -54}, "second": {"300 K": -53, "600 K": -79, "900 K": -82}, "third": {"300 K": -61, "600 K": 13, "900 K": 65}}, "undoped_conductivity_over_relaxation_time_1e18_per_ohm_m_s": {"300 K": 0.0071, "600 K": 0.48, "900 K": 2.2}, "undoped_conductivity_over_relaxation_time_by_axis_1e18_per_ohm_m_s": {"best conducting": {"300 K": 0.0093, "600 K": 0.66, "900 K": 3.1}, "second": {"300 K": 0.0074, "600 K": 0.47, "900 K": 2.1}, "third": {"300 K": 0.0046, "600 K": 0.32, "900 K": 1.5}}, "undoped_carriers_of_each_sign_per_cm3": {"300 K": 6e+16, "600 K": 4.8e+18, "900 K": 2.7e+19}, "fermi_level_above_the_conduction_band_bottom_eV": {"300 K": [-0.09, -0.03, 0.07, 0.32], "600 K": [-0.14, -0.09, 0.04, 0.31], "900 K": [-0.12, -0.11, 0.0, 0.3]}, "conductivity_mass_in_electron_masses": {"300 K": [0.39, 0.39, 0.42, 0.93], "600 K": [0.45, 0.45, 0.49, 0.96], "900 K": [0.55, 0.55, 0.59, 1.0]}, "seebeck_mass_in_electron_masses": {"300 K": [0.9, 0.89, 0.77, 0.62], "600 K": [0.8, 0.79, 0.76, 0.6], "900 K": [0.76, 0.76, 0.75, 0.59]}, "highest_power_factor_over_relaxation_time_1e10_W_per_m_K2_s": {"300 K": 7.9, "600 K": 16, "900 K": 20}, "doping_at_that_power_factor_per_cm3": {"300 K": 4e+19, "600 K": 1e+20, "900 K": 2e+20}, "seebeck_coefficient_at_that_power_factor_microvolt_per_K": {"300 K": -164, "600 K": -162, "900 K": -146}, "gap_of_these_bands_eV": 0.33}, "ground_state": {"method": "r²SCAN+rVV10", "program": "dft", "energy_above_hull_meV_per_atom": 40, "magnetic_order": "none"}, "notes_on_the_results": {"notes": ["The bands are r²SCAN's, corrected by a fit to HSE06's own levels at 36 k-points. Near the edges the fit misses a point that is left out of it by about 6 meV, on average.", "The bands have a gap of 0.33 eV, against a gap of 0.23 eV in r²SCAN with spin–orbit coupling. HSE06 was made self-consistent on a thin k-mesh, which can widen a narrow gap by about 0.05 eV.", "Within 0.3 eV of their bottom, the conduction bands have minima at the zone-boundary point k = (0.5, 0, −0.5) (one valley) and at Γ (one valley, 0.16 eV higher). Here k is in the reciprocal axes of the conventional cell. Valleys with a barrier of under 15 meV between them count as one. Where two bands cross, the interpolation can make the crossing look like a valley.", "The sums count the calculated bands' states within 1.2 eV of the band edges, with BoltzTraP2's limit on the Fermi function's argument (fd._FD_XMAX) set to 60. For the second set, our script finds the mean squared velocity at each energy in bins of 0.005 meV, on up to eight randomly shifted k-meshes.", "BoltzTraP2 interpolated the bands from 1,161 k-points that symmetry leaves distinct, and misses further points near the edges by about 1 meV. The crystal's lattice planes lie up to 11.1 Å apart, so each k-point near a band edge was put on a line of 12 across the zone, at right angles to those planes. As a check, the sums were repeated with lines of half as many, and with a Fourier series that is smoother from one line to the next, each time with other random shifts. That changes the given tables of Seebeck coefficients and conductivities by 4% or less, with a coefficient's size taken as at least 86 μV/K and at most 500.", "The undoped crystal's own electrons and holes change the coefficient by 10 μV/K or more up to 10¹⁹ per cm³ at 600 K and up to 10²⁰ at 900 K, and the second set's often at heavier doping and lower temperature too. Those values hang on the gap, and on giving electrons and holes the same relaxation time.", "The remaining notes are on the crystal's structure and ground state.", "Another structure of this formula, one from the Materials Project in space group R3m, lies 34 meV per atom below the crystal."]}, "run_times": {"this_property": ["r²SCAN single point, 2 runs (10 atoms): 11 s (24 k-points) and 26 s (120 k-points) on 4 vCPUs (AMD EPYC).", "r²SCAN single point with band energies, 2 runs (10 atoms, 72 k-points): 11 s (bands at 75 k-points) and 16 s (bands at 136 k-points) on 16 vCPUs (AMD EPYC).", "r²SCAN single point with band energies (10 atoms, 72 k-points, bands at 30 k-points): 24 s on 4 vCPUs (AMD EPYC).", "r²SCAN+SOC single point with band energies, 18 runs (10 atoms, 48 k-points): from 17 s (bands at 6 k-points) to 3.5 min (bands at 94 k-points) on 16 vCPUs, summing to 17 min.", "Gaussian-process model of a hybrid's correction to the bands, 3 runs: 2 to 3 s each on 4 vCPUs (AMD EPYC), summing to 7 s.", "HSE06+SOC single point with band energies, 3 runs (10 atoms, 12 k-points, light settings): from 75 s (bands at 9 k-points) to 2.2 min (bands at 12 k-points) on 32 vCPUs (AMD EPYC), summing to 4.8 min.", "BoltzTraP2, band interpolation and Boltzmann transport, 3 runs (10 atoms, 9 bands): from 19 s to 44 s (both of those: 1,161 irreducible k-points) on 4 vCPUs (Intel Xeon), summing to 95 s.", "BoltzTraP2, band interpolation and search for valleys (10 atoms, 9 bands, 503 irreducible k-points): 16 s on 4 vCPUs (Intel Xeon).", "Together these used 7.4 vCPU-hours."]}}